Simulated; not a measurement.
{"formula": "MgZnSeS", "space_group": "P3m1", "property": "Seebeck coefficient against doping and temperature", "of": {"carriers": "holes"}, "method": {"name": "Boltzmann equation at a constant relaxation time, on r²SCAN's bands with spin–orbit coupling", "program": "The DFT code and BoltzTraP2 26.3.1", "known_error": "In our only tests with gaps over 1 eV in r²SCAN, on three oxides and TiCoSb, whose gaps reach 2.2 eV, it fell short of all 14 measured coefficients, typically by a third."}, "notes": ["BoltzTraP2 interpolated the bands from 108 k-points that symmetry leaves distinct, and misses further points near the edges by about 1 meV.", "Each mass is that of one parabolic band with as many holes and the same conductivity or Seebeck coefficient.", "The values without an axis are for grains of all orientations side by side.", "While one sign of carrier conducts, the coefficient depends on how the relaxation time changes with energy, and not on its length. The second set of values has scattering in proportion to the density of states, which in doped crystals missed measurements by more, nearly always falling short, and sometimes had the wrong sign.", "Doping only moves the Fermi level in the static crystal's bands, which is crude at 10²¹ per cm³. Phonon drag and polarons are left out, and whether the crystal can be so doped or so heated isn't calculated.", "The remaining notes are on the crystal's structure and ground state.", "The gap in r²SCAN is typically 20 to 30% too narrow, by our tests."], "caution": "Some of these results are doubtful; see the notes after them.", "values": {"net_doping_per_cm3": [1e+18, 1e+19, 1e+20, 1e+21], "seebeck_coefficient_microvolt_per_K": {"300 K": [514, 320, 155, 62], "600 K": [644, 447, 260, 116], "900 K": [719, 521, 328, 162]}, "seebeck_coefficient_with_scattering_by_density_of_states_microvolt_per_K": {"300 K": [430, 236, 78, 32], "600 K": [550, 353, 171, 63], "900 K": [625, 428, 238, 96]}, "seebeck_coefficient_by_axis_microvolt_per_K": {"a": {"300 K": [513, 319, 154, 62], "600 K": [642, 445, 258, 116], "900 K": [717, 520, 326, 160]}, "c": {"300 K": [535, 340, 169, 64], "600 K": [659, 462, 272, 120], "900 K": [736, 538, 345, 179]}}, "conductivity_over_relaxation_time_1e18_per_ohm_m_s": {"300 K": [0.026, 0.25, 2.1, 15], "600 K": [0.019, 0.19, 1.8, 15], "900 K": [0.017, 0.16, 1.6, 15]}, "conductivity_over_relaxation_time_by_axis_1e18_per_ohm_m_s": {"a": {"300 K": [0.035, 0.35, 2.9, 20], "600 K": [0.026, 0.26, 2.4, 20], "900 K": [0.023, 0.22, 2.2, 20]}, "c": {"300 K": [0.0056, 0.055, 0.52, 4.3], "600 K": [0.0048, 0.048, 0.47, 4.2], "900 K": [0.0045, 0.045, 0.44, 4.2]}}, "fermi_level_below_the_valence_band_top_eV": {"300 K": [-0.09, -0.03, 0.05, 0.2], "600 K": [-0.25, -0.13, 0.0, 0.18], "900 K": [-0.44, -0.26, -0.08, 0.15]}, "conductivity_mass_in_electron_masses": {"300 K": [1.1, 1.1, 1.3, 1.9], "600 K": [1.5, 1.5, 1.6, 1.9], "900 K": [1.7, 1.7, 1.7, 1.9]}, "seebeck_mass_in_electron_masses": {"300 K": [1.2, 1.2, 1.4, 2.1], "600 K": [1.6, 1.6, 1.7, 2.2], "900 K": [1.9, 1.9, 2.0, 2.3]}, "highest_power_factor_over_relaxation_time_1e10_W_per_m_K2_s": {"300 K": 5.8, "600 K": 20, "900 K": 38}, "doping_at_that_power_factor_per_cm3": {"300 K": 7e+20, "600 K": 1e+21, "900 K": 1e+21}, "seebeck_coefficient_at_that_power_factor_microvolt_per_K": {"300 K": 72, "600 K": 116, "900 K": 162}, "with_a_coefficient_of_at_least_100_microvolt_per_K": {"highest_power_factor_over_relaxation_time_1e10_W_per_m_K2_s": {"300 K": 5.7}, "doping_at_that_power_factor_per_cm3": {"300 K": 3e+20}, "seebeck_coefficient_at_that_power_factor_microvolt_per_K": {"300 K": 101}}, "gap_of_these_bands_eV": 2.22}, "structure": {"cell": {"a": 3.995, "c": 6.586}, "sites": [["Mg", "1a", 0, 0, 0], ["Zn", "1b", "1/3", "2/3", 0.4793], ["Se", "1b", "1/3", "2/3", 0.8512], ["S", "1a", 0, 0, 0.3727]], "relaxed_in": "r²SCAN", "starting_structure": "a calculated one from the Open Quantum Materials Database"}, "ground_state": {"method": "r²SCAN", "program": "dft", "energy_above_hull_meV_per_atom": 86, "magnetic_order": "none"}, "notes_on_the_results": {"notes": ["The bands have a gap of 2.22 eV, against a gap of 2.32 eV without spin–orbit coupling.", "Within 0.3 eV of their top, the valence bands have maxima at Γ (one valley) and at Γ (one valley, 0.15 eV lower).", "The highest power factor is sought among the dopings of 10¹⁷ to 10²¹ per cm³ that give the coefficient the carriers' own sign, and leave the Fermi level within 0.5 eV of the gap. At 600 and 900 K it is still rising at one of those limits. At 300 K its coefficient is under 100 μV/K in size, so the carriers' own conduction of heat would leave a poor thermoelectric."]}, "run_times": {"this_property": ["r²SCAN+SOC single point with band energies, 3 runs (4 atoms, 144 k-points): from 15 s (bands at 23 k-points) to 31 s (bands at 55 k-points) on 4 vCPUs (Intel Xeon), summing to 72 s.", "BoltzTraP2, band interpolation and Boltzmann transport (4 atoms, 12 bands, 108 irreducible k-points): 7 s on 4 vCPUs (AMD EPYC).", "BoltzTraP2, band interpolation and search for valleys (4 atoms, 12 bands, 108 irreducible k-points): 4 s on 4 vCPUs (AMD EPYC).", "Together these used 5.5 vCPU-minutes."]}}